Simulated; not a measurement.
{"formula": "Rb2TiBr6", "space_group": "Fm-3m", "property": "band gap under pressure", "method": {"name": "r²SCAN+rVV10, from cells of slightly less and more volume with the shape and atoms relaxed, at 0 K", "program": "dft", "known_error": "In our tests of r²SCAN on nine mostly stiff crystals without moments, the gap's dE/d ln V was on average 1.0 eV from the measured one and its dE/dP 7 meV per GPa, though a soft crystal's error per GPa can be many times that."}, "notes": ["The remaining notes are on the crystal's structure and ground state.", "The gap of a halide in r²SCAN+rVV10 is typically 25 to 35% too narrow, by our tests."], "caution": "Some of these results are doubtful; see the notes after them.", "structure": {"cell": {"a": 10.394}, "sites": [["Rb", "8c", 0.25, 0.25, 0.25], ["Ti", "4a", 0, 0, 0], ["Br", "24e", 0.2416, 0, 0]], "relaxed_in": "r²SCAN+rVV10", "starting_structure": "a calculated one from the Materials Cloud three-dimensional crystals database, as copied in the data set Massive Atomic Diversity"}, "values": {"gap_slope_with_pressure_meV_per_GPa": -42.8, "gap_slope_with_log_volume_eV": 0.75, "least_direct_gap_slope_with_log_volume_eV": 0.67, "hydrostatic_bulk_modulus_GPa": 17.6}, "ground_state": {"method": "r²SCAN+rVV10", "program": "dft", "energy_above_hull_meV_per_atom": 0, "band_gap_eV": 1.69, "magnetic_order": "none"}, "notes_on_the_results": {"notes": ["With 2% less and more volume (steps of 0.02 in ln V), and the shape and atoms relaxed, the pressure changes by +0.37 and −0.33 GPa, which is a bulk modulus of 17.6 GPa.", "The r²SCAN+rVV10 gap changes by −13 meV when squeezed and by +17 meV when stretched, so dE/d ln V is 0.75 eV and dE/dP is −42.8 meV per GPa.", "The least direct gap changes by −11 meV when squeezed and by +16 meV when stretched, so its dE/d ln V is 0.67 eV and its dE/dP is −38.2 meV per GPa.", "A slope of under 1 eV in the volume is within the method's error, so even its sign is unsure."]}, "run_times": {"this_property": ["r²SCAN+rVV10 relaxation in a fixed cell, 3 runs (9 atoms, 5×5×5 k-mesh, 2 steps): 13 to 14 s each on 4 vCPUs (AMD EPYC), summing to 40 s.", "r²SCAN+rVV10 single point with band energies, 3 runs (9 atoms, bands at 9 k-points): from 9 s (3×3×3 k-mesh) to 10 s (4×4×4 k-mesh) on 4 vCPUs (AMD EPYC), summing to 28 s.", "Together these used 4.5 vCPU-minutes."]}}